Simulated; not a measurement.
{"formula": "CaFe2As2", "space_group": "I4/mmm", "property": "phonon-limited electrical resistivity", "method": {"name": "An attempt at harmonic phonons and their coupling to each spin's electrons by linear response in PBEsol, without spin–orbit coupling", "program": "dft", "known_error": "It leaves out magnons and disorder of the spins, and in our tests it gave 0.24 to 0.79 times the measured resistivities of seven magnets that are ordered at 300 K, and Fe's current a polarisation of 21%, against 77% measured in a film (arXiv:2412.20531)."}, "notes": ["It's in PBEsol since we don't run r²SCAN's linear response on magnets.", "The remaining notes are on the crystal's structure and ground state.", "r²SCAN puts the magnetic metals Cr, Fe and Co too low in energy beside many of their compounds, so one that has been made can seem unstable, most of all where that element is among its competing phases.", "In square sheets of Fe in tetrahedra, r²SCAN gives moments that are too large, and often a gap. Real crystals with such sheets are mostly metals, with smaller moments or, as in FeSe and LiFeAs, no magnetic order.", "r²SCAN can give a metal moments that are too large, or that the real one lacks, and can choose the wrong order."], "caution": "The crystal's structure or ground state is in some doubt; see the notes after the results.", "structure": {"cell": {"a": 3.896, "c": 12.245}, "sites": [["Ca", "2a", 0, 0, 0], ["Fe", "4d", 0, 0.5, 0.25], ["As", "4e", 0, 0, 0.3672]], "relaxed_in": "r²SCAN", "starting_structure": "a calculated one from the Materials Project"}, "values": {"resistivity_300K_microohm_cm": null}, "ground_state": {"method": "r²SCAN", "program": "dft", "energy_above_hull_meV_per_atom": 7, "magnetic_order": "antiferromagnetic"}, "notes_on_the_results": {"notes": ["No value is given. PBEsol loses its moments, so the response would be of another state than the ground state's. Either state may be the real one.", "The remaining notes are on the crystal's structure and ground state.", "In its magnetic order, a distortion strains the crystal by up to 2.1%, which is averaged out in the structure that is given."]}, "run_times": {"this_property": ["PBEsol single point, 2 runs (10 atoms): 11 s (48 k-points, spin-polarised) and 32 s (640 k-points) on 4 vCPUs (Intel Xeon).", "PBEsol single point (10 atoms, 640 k-points, spin-polarised): 10 s on 16 vCPUs (AMD EPYC).", "PBEsol relaxation (10 atoms, 200 k-points, spin-polarised, 10 steps): 12 s on 16 vCPUs (AMD EPYC).", "PBEsol relaxation (10 atoms, 256 k-points, 4 steps): 24 s on 4 vCPUs (Intel Xeon).", "Together these used 10 vCPU-minutes."]}}